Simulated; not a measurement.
{"formula": "KOsCl6", "space_group": "R-3", "property": "effective masses", "method": {"name": "r²SCAN+rVV10 without spin–orbit coupling or phonons, as the bare bands' conductivity masses, averaged over each edge's carriers at 300 K", "program": "The DFT code and BoltzTraP2 26.3.1"}, "notes": ["A carrier's mass is the harmonic mean over directions.", "The distance to the next band is the least at one k-point, among the states within 0.1 eV of the edge.", "Spin–orbit coupling on its heavy atoms can change the masses markedly.", "Spin–orbit coupling splits a degenerate valence top, and can make the holes' density-of-states mass lighter.", "The moments are held in their order, which a real crystal may have lost at 300 K. Another order, even of nearly the same energy, can halve or double a heavy mass.", "The remaining notes are on the crystal's structure and ground state.", "Without a U, the gap in r²SCAN+rVV10 of a compound with moments on an open d shell can be several times too narrow.", "With spin–orbit coupling a gap in r²SCAN+rVV10 is usually too narrow, so it needn't be nearer the real one than the gap without.", "The magnetic orders were compared without spin–orbit coupling, which is strong on Os, and can change which is lowest.", "r²SCAN+rVV10 can choose the wrong magnetic order, or give one to a crystal that really has none."], "caution": "Some of these results are doubtful; see the notes after them.", "structure": {"cell": {"a": 9.184, "c": 8.189}, "sites": [["K", "3a", 0, 0, 0], ["Os", "3b", 0, 0, 0.5], ["Cl", "18f", 0.0539, 0.2253, 0.6643]], "relaxed_in": "r²SCAN+rVV10", "starting_structure": "a calculated one, made by putting other elements into a structure from the Materials Project or the Crystallography Open Database and relaxing it with the learned potential PET-OMat"}, "values": {"electron_mass_mₑ": 8.5, "electron_masses_by_direction_mₑ": {"in the ab plane": 9.1, "along c": 7.6}, "electron_density_of_states_mass_mₑ": 9.3, "effective_density_of_conduction_states_at_300_K_per_cm3": 7.1e+20, "distance_to_the_next_conduction_band_of_its_spin_eV": 0.0, "hole_mass_mₑ": 2.4, "hole_masses_by_direction_mₑ": {"in the ab plane": 2.0, "along c": 3.7}, "hole_density_of_states_mass_mₑ": 7.2, "effective_density_of_valence_states_at_300_K_per_cm3": 4.8e+20, "distance_to_the_next_valence_band_of_its_spin_eV": 0.0}, "ground_state": {"method": "r²SCAN+rVV10", "program": "dft", "energy_above_hull_meV_per_atom": 10, "magnetic_order": "antiferromagnetic"}, "notes_on_the_results": {"notes": ["Two bands of one spin meet at the valence top, to within 5 meV.", "The gap of these bands, 1.19 eV, is well under HSE06's, 2.15, so their edges may be other states than the real ones, or have other shapes.", "The magnetic cell is twice as large as the crystal's primitive cell. That folds the bands, so the next band can be the same one, brought from another wavevector.", "The remaining notes are on the crystal's structure and ground state.", "The crystal's strongest bonds, judged by their lengths, formed chains before its relaxation, and now form a three-dimensional network.", "The crystal lies 10 meV per atom above another structure of this formula, one from our own calculations in space group C2/c."], "on_the_method": {"known_error": "We have no test on magnets or on bands as narrow as its electrons', whose masses depend strongly on the functional, and whose real carriers often hop as small polarons."}}, "run_times": {"this_property": ["r²SCAN+rVV10 single point with band energies, 5 runs (16 atoms, 5×5×5 k-mesh, spin-polarised): from 18 s (bands at 30 k-points) to 40 s (bands at 320 k-points) on 16 vCPUs, summing to 2.5 min.", "BoltzTraP2, band interpolation and Boltzmann transport (16 atoms, 14 bands, 484 irreducible k-points): 6 s on 4 vCPUs (AMD EPYC).", "Together these used 40 vCPU-minutes."]}}